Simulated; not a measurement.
{"material": "amorphous As₈Se₈₆S₆", "family": "infrared chalcogenide glasses", "design": {"base": "Se", "second": "S", "second_percent": 6, "third": "As", "third_percent": 8, "fourth": null, "fourth_percent": 0}, "nominal_atomic_percent": {"As": 8.0, "S": 6.0, "Se": 86.0}, "method": "One cell of this glass, which learned potentials quenched from the melt and DFT then relaxed. One cell's values scatter about the glass's. The melts were cooled under a load, which was chosen to bring six trial glasses near their measured densities. So fast a quench leaves more disorder than a real glass has, and the composition may really crystallise or unmix. VASP then calculated the cells in r²SCAN+rVV10 at one k-point, without spin. A cell counts as relaxed if no force is over 0.15 eV/Å. A learned potential proposes how the ions follow a strain or a field, and directions in which it slides are pinned. That can leave one cell's modulus a fifth too high. The moduli are Voigt's averages, an upper bound. Neighbours are counted within 0.4 Å of the sum of their covalent radii but not across four-membered rings, and their means are over the atoms. The mean bond length averages each kind of bond's median. The formation energy is from the elements' crystals and molecules, whose runs had their own cutoff and k-meshes, with no correction. The electrons' responses are plain r²SCAN's. The spectrum is of independent electrons on a finer mesh, with the empty bands raised by HSE06's shift. Tauc's line is fitted where α is 100,000 to 400,000 per cm. The index is at 1550 nm, from that spectrum alone. The index leaves out the defects' absorption, below the Tauc gap or under 0.25 eV in r²SCAN. A nearly gapless cell's index can be a fifth from the others'.", "check_against_measurements": {"summary": "Against measurements on chalcogenide films and glasses, this method's mean error, and its root-mean-square error in a change, were: density 3% low and 4% (32 cases, and 1 with no value); Young's modulus 14% low and 20% (32 cases); index 7% high and 11% (18 cases); dielectric constant κ 4% high and 24% (8 cases, and 2 with no value); Tauc gap 22% low and 29% (27 cases). Over amorphous materials of all sorts, they were 1% high and 2% for 50 bond lengths, and 1% high and 13% for 53 coordination numbers. Between like materials the Tauc gap did no better than predicting no change. There were too few cases to judge dielectric constant κ. No formation energy or thermal conductivity was compared.", "properties": {"density": {"bar": "met", "least_change_taken_as_resolved": "10%"}, "Young's modulus": {"bar": "missed, with an error in a change of 20%, against a bar of 13% and 44% for predicting no change", "least_change_taken_as_resolved": "22%"}, "refractive index": {"bar": "missed, with an error in a change of 11%, against a bar of 3.5% and 22% for predicting no change", "least_change_taken_as_resolved": "13%"}, "mean bond length": {"bar": "missed, with an error in a change of 2.7% among films, against a bar of 2% and 22% for predicting no change", "least_change_taken_as_resolved": "4%"}, "mean coordination number": {"bar": "missed, with an error in a change of 13% (15% among films), against a bar of 10% and 69% for predicting no change", "least_change_taken_as_resolved": "17%"}}, "failed": {"Tauc gap, between like materials": "an error in a change of 29%, against a bar of 9% and 24% for predicting no change"}}, "atoms_in_the_cell": {"As": 8, "S": 6, "Se": 86}, "density_g_per_cm3": 4.17, "youngs_modulus_gpa": 12.385, "mean_coordination": 2.06, "mean_bond_length_angstrom": 2.358, "formation_energy_ev_per_atom": 0.079, "bulk_modulus_gpa": 10.344, "shear_modulus_gpa": 4.762, "failures": [], "structure_from_the_learned_potential": {"cubic_cell_side_angstrom": 14.48, "positions_angstrom": {"As": [[6.056, 3.448, 8.03], [3.719, 14.004, 14.211], [10.641, 7.361, 10.138], [1.081, 2.559, 9.375], [13.961, 7.237, 9.771], [13.615, 5.058, 0.074], [1.197, 2.599, 13.718], [2.048, 7.492, 12.362]], "S": [[14.061, 8.552, 14.225], [13.065, 10.311, 14.353], [1.871, 1.588, 1.207], [5.958, 12.774, 1.992], [12.446, 7.066, 11.438], [14.431, 9.69, 6.507]], "Se": [[11.616, 2.055, 8.766], [11.307, 9.884, 1.198], [3.457, 5.808, 8.174], [7.83, 8.823, 11.285], [1.149, 9.527, 11.296], [6.283, 14.246, 9.26], [13.226, 5.127, 2.514], [5.324, 10.698, 13.381], [8.745, 10.415, 12.749], [3.618, 2.973, 1.513], [9.549, 0.69, 2.391], [1.539, 4.883, 14.471], [11.134, 11.06, 10.402], [11.822, 3.663, 5.673], [3.398, 1.848, 9.496], [1.008, 1.811, 7.086], [10.527, 0.442, 4.525], [4.233, 9.278, 6.392], [10.103, 4.342, 4.172], [4.31, 7.58, 11.879], [9.955, 13.149, 7.625], [6.086, 4.746, 13.216], [9.783, 2.959, 13.808], [5.498, 5.674, 2.293], [4.044, 2.072, 11.718], [6.367, 9.909, 7.233], [3.733, 12.701, 1.802], [8.069, 1.259, 9.912], [13.707, 14.448, 1.182], [0.01, 0.918, 10.691], [10.206, 13.149, 1.386], [5.046, 6.433, 0.057], [3.908, 9.837, 2.838], [12.983, 5.559, 8.24], [4.914, 4.939, 6.525], [8.633, 9.693, 3.512], [9.72, 8.84, 5.433], [4.672, 8.131, 4.424], [4.268, 4.498, 11.761], [13.303, 9.65, 4.585], [11.741, 7.897, 4.726], [6.362, 13.9, 6.96], [5.345, 1.483, 2.106], [6.08, 2.058, 4.277], [3.018, 8.708, 1.027], [7.228, 10.122, 0.071], [12.316, 2.174, 11.026], [10.724, 6.256, 1.055], [1.107, 6.737, 5.445], [12.469, 1.737, 4.507], [2.009, 12.591, 13.247], [2.371, 13.161, 11.004], [9.177, 12.107, 9.59], [8.431, 11.964, 4.108], [13.28, 2.7, 14.143], [6.092, 6.992, 9.342], [11.816, 9.726, 8.646], [2.155, 5.534, 3.753], [10.214, 8.288, 14.345], [7.973, 1.404, 13.609], [0.508, 3.903, 3.378], [7.979, 2.857, 6.712], [13.546, 11.203, 7.774], [7.41, 7.862, 7.492], [10.127, 3.76, 11.675], [1.156, 5.829, 10.797], [2.266, 13.692, 4.996], [0.207, 12.465, 2.103], [6.134, 12.32, 4.194], [7.28, 5.013, 9.513], [1.604, 13.974, 7.187], [5.666, 13.024, 13.159], [8.984, 6.785, 11.779], [0.767, 8.022, 1.55], [1.347, 5.242, 7.235], [11.9, 13.715, 14.356], [8.395, 4.942, 5.601], [10.693, 5.301, 8.884], [2.436, 9.923, 9.399], [8.632, 5.252, 1.207], [11.918, 14.289, 8.13], [7.525, 6.741, 2.753], [4.805, 0.966, 5.953], [8.765, 0.118, 11.83], [3.904, 11.565, 10.227], [0.08, 12.783, 4.368]]}}, "structure_relaxed_by_dft": {"cubic_cell_side_angstrom": 14.454, "positions_angstrom": {"As": [[6.121, 3.596, 7.918], [3.922, 14.151, 14.262], [10.589, 7.297, 10.111], [0.987, 2.657, 9.254], [13.995, 7.182, 9.782], [13.717, 5.003, 14.408], [1.406, 2.379, 13.884], [2.142, 7.482, 12.369]], "S": [[13.809, 8.433, 14.192], [12.755, 10.141, 0.006], [1.933, 1.5, 1.506], [6.105, 12.761, 2.056], [12.421, 7.094, 11.396], [14.448, 9.888, 6.499]], "Se": [[11.423, 2.034, 8.695], [11.07, 9.635, 1.387], [3.566, 5.966, 8.018], [7.868, 8.877, 11.31], [1.155, 9.518, 11.43], [6.185, 14.424, 9.196], [13.25, 5.072, 2.406], [5.304, 10.75, 13.304], [8.777, 10.341, 12.9], [3.614, 2.998, 1.783], [9.362, 0.447, 2.569], [1.651, 4.74, 14.435], [11.144, 10.936, 10.431], [12.184, 3.353, 5.7], [3.33, 1.915, 9.262], [0.793, 1.94, 6.953], [10.488, 0.265, 4.62], [3.698, 9.194, 6.253], [10.532, 4.474, 4.397], [4.343, 7.617, 11.595], [9.911, 13.035, 7.671], [6.043, 4.618, 13.093], [9.77, 2.852, 13.912], [5.131, 5.795, 2.016], [4.038, 2.185, 11.445], [5.737, 10.146, 7.115], [3.881, 12.833, 1.873], [8.013, 1.36, 9.888], [13.609, 14.368, 1.131], [14.392, 0.92, 10.505], [10.143, 12.953, 1.482], [5.384, 6.574, 14.267], [3.675, 9.872, 2.729], [12.969, 5.536, 8.208], [4.937, 5.006, 6.36], [8.587, 9.124, 3.761], [9.961, 8.467, 5.571], [4.441, 8.182, 4.309], [4.327, 4.627, 11.466], [13.396, 9.695, 4.53], [12.03, 7.782, 4.721], [6.434, 13.886, 6.923], [5.561, 1.688, 2.048], [6.274, 2.205, 4.232], [2.8, 8.765, 0.9], [7.107, 10.099, 0.142], [12.404, 2.319, 10.868], [10.466, 6.059, 1.295], [1.012, 6.971, 5.55], [12.474, 1.483, 4.321], [2.093, 12.836, 13.321], [2.454, 13.362, 11.076], [9.192, 12.037, 9.659], [8.517, 11.51, 4.102], [13.448, 2.633, 13.98], [6.154, 7.198, 9.069], [11.754, 9.713, 8.566], [2.128, 5.92, 3.768], [9.978, 8.029, 0.014], [7.995, 1.255, 13.589], [0.66, 4.112, 3.396], [8.083, 2.972, 6.669], [13.363, 11.31, 7.712], [7.12, 8.31, 7.12], [10.084, 3.784, 11.856], [1.037, 5.745, 11.021], [2.216, 13.737, 4.935], [0.265, 12.406, 1.95], [6.276, 12.093, 4.209], [7.389, 5.266, 9.25], [1.434, 14.071, 7.074], [5.74, 13.072, 13.123], [8.909, 6.768, 11.754], [0.641, 7.85, 1.462], [1.369, 5.401, 7.246], [11.731, 13.665, 14.368], [8.963, 5.109, 5.977], [10.796, 5.125, 9.03], [2.319, 10.059, 9.481], [8.504, 4.811, 1.558], [11.863, 14.297, 8.014], [7.202, 5.911, 3.23], [4.983, 0.99, 5.827], [8.809, 0.123, 11.724], [3.864, 11.656, 10.263], [0.13, 12.693, 4.225]]}}, "run_times": ["melt and quench on a learned NEP in LAMMPS, and an anneal on PET-MAD-S 1.6, 6 runs (100 atoms): 894 to 1,163 s each on 4 vCPUs (AMD EPYC).", "r²SCAN+rVV10 relaxation in VASP, 6 runs (100 atoms): 941 to 3,043 s each on 16 vCPUs (AMD EPYC, Intel Xeon).", "r²SCAN response to a field in VASP, 3 runs (100 atoms): 1,777 to 6,928 s each on 16 vCPUs (AMD EPYC, Intel Xeon).", "r²SCAN+rVV10 force constants in VASP, 2 runs (100 atoms): 632 to 908 s each on 16 vCPUs (AMD EPYC).", "r²SCAN+rVV10 elastic constants in VASP, 5 runs (100 atoms): 1,311 to 2,157 s each on 16 vCPUs (AMD EPYC).", "HSE06 levels in VASP, 4 runs (100 atoms): 185 to 511 s each on 16 vCPUs (AMD EPYC, Intel Xeon).", "r²SCAN optical spectrum in VASP, 4 runs (100 atoms): 743 to 900 s each on 16 vCPUs (AMD EPYC).", "r²SCAN response to a field in VASP, with no result: 116 s on 16 vCPUs (Intel Xeon).", "r²SCAN+rVV10 force constants in VASP, with no result: 359 s on 16 vCPUs (AMD EPYC).", "r²SCAN+rVV10 elastic constants in VASP, with no result: 303 s on 16 vCPUs (AMD EPYC)."]}